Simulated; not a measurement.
{"formula": "Rb2MnO3", "space_group": "Cmcm", "property": "magnetocrystalline anisotropy and orbital moments", "method": {"name": "r²SCAN with spin–orbit coupling, in the projected form, by second variation", "program": "dft", "known_error": "Our tests hardly cover such a crystal, and so don't give its error. r²SCAN has no unique form for spins that can tilt. On 60 random magnets with small cells, in the DFT code but with older PAW data and coarser k-meshes, the spin–orbit part in its multicollinear form, which we trust less, differed from the projected form's by a median of 21%, and had the other sign for 6. In the projected form, second variation came within 10% of self-consistent runs for 56 of the 58 of those that had both."}, "notes": ["These values belong to the calculated collinear order, which may well not be the real one, and another order would have others.", "The anisotropy is for 0 K, and includes the dipolar energy. We haven't tested the orbital moments against measurements.", "An element's sites are numbered as they come in the structure.", "The remaining notes are on the crystal's structure and ground state.", "In our tests on oxides, the gap in r²SCAN with a U missed measured ones by 0.5 eV on average, and was about as often too wide as too narrow.", "r²SCAN+U can choose the wrong magnetic order, or give one to a crystal that really has none."], "values": {"anisotropy_constant_MJ_per_m3": 0.14, "anisotropy_energy_meV_per_magnetic_atom": 0.089, "easy_axis": "a", "hard_axis": "c", "direction_is_clear_of_the_known_error": null, "orbital_moments_μB": {"spins along a": {"Mn": -0.02, "O1": 0.007}, "spins along b": {"Mn": -0.014, "O1": -0.001}}}, "structure": {"cell": {"a": 10.313, "b": 7.196, "c": 5.425}, "sites": [["Rb", "8g", 0.1621, 0.1481, 0.25], ["Mn", "4c", 0, 0.5642, 0.25], ["O", "4c", 0, 0.8085, 0.25], ["O", "8e", 0.3799, 0, 0]], "relaxed_in": "r²SCAN+U (U = 1.7 eV on Mn)", "starting_structure": "a calculated one from the Alexandria database"}, "ground_state": {"method": "r²SCAN+U", "program": "dft", "energy_above_hull_meV_per_atom": 39, "magnetic_order": "antiferromagnetic"}, "notes_on_the_results": {"notes": ["In the calculated order, spins are opposed in all of the Mn–Mn pairs at 2.87 Å. The real crystal's pattern can be another.", "These values may be far off, even in sign, since it is an insulator whose Mn has 3 of one spin's d orbitals, and none of the other's, over 80% full, but doesn't lie in an octahedron of anions.", "Spin–orbit coupling is added to the collinear state by second variation. In r²SCAN the spin moments within atomic spheres are Mn ±2.29, O1 ±0.09 μB. This calculation leaves out the U, so its moments and gap differ from the ground state's. Without spin–orbit coupling, and on a rough k-mesh, the gap is about 1.3 eV.", "The easiest direction comes out as a. Spins along b cost 0.089 meV per magnetic atom more, and along c, the hardest, 0.136. The barrier between the first two is K = 0.141 MJ/m³, to within about 0.007 from the k-points and their smearing. In our tests on insulators semilocal functionals have missed by as much as this K, so which direction is easiest is in some doubt.", "In meV per magnetic atom, the energy along b less that along a is made of +0.088 from spin–orbit coupling in second variation and +0.001 from the dipolar fields between the atoms (without a sample's shape). Half the change in each element's spin–orbit energy is Rb −0.003, Mn +0.095, O −0.004. That splits what two elements cause together equally between them, and would add up to the first part if second order were exact.", "Orbital moments are means over a site's atoms, projected on orthogonalised (Löwdin) atomic orbitals, in second variation, and positive where parallel to the atom's spin.", "The dipolar part is summed over the spin density of the run without spin–orbit coupling. It leaves out each atom's field on itself, taking an atom to be all the points that lie nearest to it. With touching spheres as the atoms, it would be +0.006 meV per magnetic atom, in place of +0.001.", "In its projected form, r²SCAN sees the spin density only along the direction that is being tested, so a tilt of the spins away from that direction has no exchange field.", "The finest k-mesh has 600 points, with a smearing of 0.05 eV. The directions are compared by their free energies at that smearing. The PAW data and the cutoff, of 594 eV, are the defaults of the DFT code."]}, "run_times": {"this_property": ["r²SCAN single point (12 atoms, 75 k-points, spin-polarised): 28 s on 4 vCPUs (Intel Xeon).", "NumPy and SciPy, dipolar sum over the spin density: 10 s on 4 vCPUs (Intel Xeon).", "r²SCAN single point with force-theorem magnetic anisotropy, continued from the converged state (12 atoms, 75 k-points, 600-point k-mesh for the non-self-consistent bands, spin-polarised): 3.4 min on 4 vCPUs (Intel Xeon).", "Together these used 16 vCPU-minutes."]}}